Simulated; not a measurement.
{"formula": "CsKVS3", "space_group": "C2/m", "property": "band gap under pressure", "method": {"name": "r²SCAN+rVV10, from cells of slightly less and more volume with the shape and atoms relaxed, at 0 K", "program": "dft", "known_error": "In our tests of r²SCAN on nine mostly stiff crystals without moments, the gap's dE/d ln V was on average 1.0 eV from the measured one and its dE/dP 7 meV per GPa, though a soft crystal's error per GPa can be many times that."}, "caution": "Some of these results are doubtful; see the notes after them.", "structure": {"cell": {"a": 13.385, "b": 6.971, "c": 9.742, "beta": 128.26}, "sites": [["Cs", "4i", 0.2055, 0, 0.8204], ["K", "4i", 0.4192, 0, 0.6489], ["V", "4i", 0.1124, 0, 0.1723], ["S", "4g", 0, 0.2504, 0], ["S", "4i", 0.1174, 0, 0.3958], ["S", "4i", 0.3012, 0, 0.2472]], "relaxed_in": "r²SCAN+rVV10", "starting_structure": "a guess, made by putting other elements into another crystal's structure, and relaxing or resizing it with learned potentials"}, "values": {"gap_slope_with_pressure_meV_per_GPa": -41.9, "gap_slope_with_log_volume_eV": 0.91, "least_direct_gap_slope_with_log_volume_eV": 0.35, "hydrostatic_bulk_modulus_GPa": 21.8}, "ground_state": {"method": "r²SCAN+rVV10", "program": "dft", "energy_above_hull_meV_per_atom": 3, "band_gap_eV": 0.84, "magnetic_order": "none"}, "notes_on_the_results": {"notes": ["With 2% less and more volume (steps of 0.02 in ln V), and the shape and atoms relaxed, the pressure changes by +0.46 and −0.41 GPa, which is a bulk modulus of 21.8 GPa. Each 1% of volume changes a by 0.37%, b by 0.37% and c by 0.37%, and the angles too.", "The r²SCAN+rVV10 gap changes by −19 meV when squeezed and by +17 meV when stretched, so dE/d ln V is 0.91 eV and dE/dP is −41.9 meV per GPa.", "The least direct gap changes by −7 meV when squeezed and by +7 meV when stretched, so its dE/d ln V is 0.35 eV and its dE/dP is −16.0 meV per GPa.", "A slope of under 1 eV in the volume is within the method's error, so even its sign is unsure.", "The remaining notes are on the crystal's structure and ground state.", "At its size, the gap in r²SCAN+rVV10 is typically 20 to 40% too narrow, by our tests, and can be under half the real one."]}, "run_times": {"this_property": ["r²SCAN+rVV10 relaxation in a fixed cell, 7 runs (12 atoms, 120 k-points): from 8 s (4 steps) to 29 s (5 steps) on 16 vCPUs, summing to 1.8 min.", "r²SCAN+rVV10 single point with band energies, 3 runs (12 atoms): from 4 s to 15 s (both of those: 72 k-points, bands at 49 k-points) on 16 vCPUs, summing to 31 s.", "Together these used 37 vCPU-minutes."]}}